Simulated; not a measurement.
{"material": "Cr(110) on TaN(10−11) (ε-TaN structure)", "family": "metal films on conducting carbides and nitrides", "design": {"metal": "Cr(110)", "substrate": "epsilon-TaN(10-11)"}, "interface": "Cr(110) on TaN(10−11) (ε-TaN structure)", "metal_structure": "bcc", "model": "A clean film on a clean face, at 0 K. It is strained to a common cell with at least six of its atoms to a layer, and never to a smaller one or a multiple of that, even where the two lattices match, so it usually meets the face at many different sites. The work of adhesion is the work to part them, or twice the metal's surface energy if that is less. The contact angle follows from it by the Young–Dupré equation.", "method": "r²SCAN+rVV10 with PAW at 450 eV, in our DFT code. The learned potential PET-MAD searched for the face's reconstruction and the film's placing, and DFT relaxed the lowest that it found, with the ceramic's lower half held and the film's outer layers rigid. There is no dipole correction. Each material's crystal and surface energy, and an insulator's band edges, were calculated once beforehand, and aren't among this design's timed runs.", "check_against_measurements": {"summary": "The work of adhesion was compared with published wetting, mostly read at second hand (Samsonov 1980, Xiao 1996, Nicholas 1998, Frage 2002, and others). Nearly all is of liquid drops, whose works were divided by 0.78, the median ratio of the liquids' measured tensions to the calculated surface energies. Only six pairs on these crystals were scored, too few for a verdict. Changes between Ag, Cu, Co and Ni on TiN were 0.89 J/m² off, against 1.68 for predicting none. The one change of substrate was 2.7 J/m² off, against a single doubtful angle for Co on ZrN, so the least change is supported only for a change of metal. On TiN and TiC, Ag, Cu, Co and Sn came out 0.5 to 1.2 J/m² too high. Pairs that reacted in the laboratory or were disputed were left out, though some are allowed here, such as Co on TiC. The angle was not scored, and the height is unchecked. Those six are all on the rock salt structure. Two that were found later, Cu on Mo₂C and Ag on Ti₂SnC, were missed by 0.1 and 0.2 J/m². The second was calculated to wet fully, so its value is just twice silver's surface energy. The other structures are unchecked, as are films of Sb, Bi and compounds.", "properties": {"work of adhesion": {"bar": "missed, with an error in a change of 1.30 J/m² where at most 0.45 was allowed, on 4 independent changes where 8 were needed", "least_change_taken_as_resolved": "1.5 J/m²"}}}, "warnings": ["This method makes chromium far too magnetic, with 2.4 to 2.8 μB inside test films and a lattice constant of 2.945 Å in our DFT code, and 2.7 μB and 2.950 Å for the crystal in VASP, against a measured 0.62 μB and 2.884 Å (as quoted by Harris-Lee et al. 2021, arXiv:2103.02532). Held nonmagnetic, in cells of other strains, its surface energy was a quarter higher, and its work to part about 0.1 J/m² higher on three oxides and 1.0 higher on one nitride. So its values needn't be real chromium's.", "The pair was screened for reactions by a potential with no spin, which can miss this metal's."], "work_of_adhesion_J_per_m2": 3.77, "work_to_part_J_per_m2": 3.77, "work_to_part_before_sides_relax_J_per_m2": 4.34, "work_to_part_by_PET_MAD_J_per_m2": 3.96, "contact_angle_degrees": 78, "metal_surface_energy_J_per_m2": 3.13, "ceramic_surface_energy_mean_of_both_faces_J_per_m2": 2.94, "first_layer_above_highest_ceramic_atom_angstrom": 1.53, "first_layer_to_nearest_ceramic_atom": {"Cr–N": {"least_angstrom": 1.87, "mean_angstrom": 2.59}, "Cr–Ta": {"least_angstrom": 2.58, "mean_angstrom": 2.83}}, "in_the_top_angstrom_of_a_cell_of_the_bare_face": "2 N and 2 Ta", "area_angstrom2": 83.3, "film_principal_strains": [0.0267, -0.0551], "angle_as_laid_between_film_shortest_in_plane_bond_and_face_shortest_repeat_degrees": 0.0, "k_mesh": [5, 2, 1], "crystals": ["TaN is indexed in P-62m, with a = 5.189 Å, c = 2.904 Å, as DFT relaxed it. It started from the Crystallography Open Database's entry 2106407, which PET-MAD relaxed first."], "structure_relaxed_by_PET_MAD": {"cell_angstrom": [[-2.264, 4.669, 0.0], [-15.575, -4.669, 0.0], [0.0, 0.0, 27.659]], "elements": ["N", "N", "N", "Ta", "Ta", "Ta", "Ta", "Ta", "Ta", "N", "N", "N", "Ta", "Ta", "Ta", "N", "N", "N", "N", "N", "N", "Ta", "Ta", "Ta", "Ta", "Ta", "Ta", "N", "N", "N", "Ta", "Ta", "Ta", "N", "N", "N", "N", "N", "N", "Ta", "Ta", "Ta", "Ta", "Ta", "Ta", "N", "N", "N", "Ta", "Ta", "Ta", "N", "N", "N", "N", "N", "N", "Ta", "Ta", "Ta", "Ta", "Ta", "Ta", "N", "N", "N", "Ta", "Ta", "Ta", "N", "N", "N", "Cr", "Cr", "Cr", "Cr", "Cr", "Cr", "Cr", "Cr", "Cr", "Cr", "Cr", "Cr", "Cr", "Cr", "Cr", "Cr", "Cr", "Cr", "Cr", "Cr", "Cr", "Cr", "Cr", "Cr", "Cr", "Cr", "Cr", "Cr", "Cr", "Cr", "Cr", "Cr", "Cr", "Cr", "Cr", "Cr", "Cr", "Cr", "Cr", "Cr", "Cr", "Cr", "Cr", "Cr", "Cr", "Cr", "Cr", "Cr", "Cr", "Cr", "Cr", "Cr", "Cr", "Cr", "Cr", "Cr"], "positions_angstrom": [[-6.091, 1.719, 5.5], [-12.038, 1.719, 5.5], [-15.72, -2.95, 5.5], [-2.03, 1.857, 6.058], [-7.976, 1.857, 6.058], [-11.659, -2.812, 6.058], [-5.187, 3.248, 6.386], [-8.869, -1.421, 6.386], [-14.816, -1.421, 6.386], [-3.667, 0.445, 6.328], [-9.614, 0.445, 6.328], [-15.56, 0.445, 6.328], [-5.731, 0.069, 6.712], [-11.678, 0.069, 6.712], [-15.36, -4.6, 6.712], [-3.363, 3.021, 7.314], [-7.045, -1.648, 7.314], [-12.992, -1.648, 7.314], [-1.449, 1.048, 7.854], [-7.396, 1.048, 7.854], [-13.342, 1.048, 7.854], [-3.547, 1.164, 8.384], [-9.494, 1.164, 8.384], [-13.176, -3.505, 8.384], [-6.516, 2.621, 8.793], [-10.199, -2.048, 8.793], [-16.145, -2.048, 8.793], [-5.149, -0.227, 8.791], [-11.096, -0.227, 8.791], [-17.042, -0.227, 8.791], [-3.542, 4.046, 9.193], [-7.224, -0.623, 9.193], [-13.171, -0.623, 9.193], [-4.741, 2.336, 9.752], [-8.424, -2.334, 9.752], [-14.37, -2.334, 9.752], [-2.866, 0.386, 10.283], [-8.814, 0.351, 10.309], [-14.76, 0.377, 10.298], [-4.961, 0.476, 10.826], [-10.898, 0.449, 10.868], [-14.606, -4.173, 10.836], [-2.018, 1.952, 11.256], [-7.922, 1.895, 11.266], [-11.603, -2.758, 11.284], [-2.884, 3.773, 11.251], [-6.544, -0.956, 11.224], [-12.501, -0.951, 11.281], [-4.963, 3.394, 11.632], [-8.615, -1.336, 11.681], [-14.599, -1.299, 11.656], [-6.126, 1.645, 12.17], [-12.077, 1.586, 12.19], [-15.825, -2.978, 12.186], [-4.28, -0.291, 12.706], [-10.21, -0.32, 12.789], [-16.223, -0.247, 12.707], [-2.788, 4.532, 13.313], [-6.353, -0.298, 13.271], [-12.364, -0.266, 13.39], [-3.485, 1.327, 13.737], [-9.224, 1.219, 13.809], [-13.022, -3.402, 13.723], [-4.329, 3.174, 13.691], [-7.927, -1.668, 13.808], [-13.985, -1.632, 13.731], [-6.401, 2.672, 14.025], [-10.093, -2.059, 14.017], [-16.09, -1.879, 14.044], [-1.698, 1.088, 14.741], [-7.219, 0.874, 14.641], [-13.57, 0.971, 14.768], [-10.316, 0.574, 16.148], [-8.986, 3.317, 16.002], [-15.084, 0.041, 16.131], [-13.879, 2.642, 16.084], [-19.829, -0.791, 15.69], [-18.56, 1.84, 16.325], [-23.338, 1.279, 16.126], [-11.311, 3.142, 16.224], [-7.989, 1.166, 16.283], [-16.233, 2.468, 16.014], [-12.596, 0.337, 16.252], [-20.889, 1.634, 16.271], [-17.316, -0.349, 16.073], [-22.158, -0.847, 16.246], [-12.034, 1.709, 18.086], [-10.762, 4.358, 18.115], [-16.778, 1.021, 18.11], [-15.552, 3.684, 18.086], [-21.552, 0.341, 18.101], [-18.076, -1.614, 18.07], [-22.825, -2.282, 18.119], [-9.662, 2.029, 18.139], [-23.984, 0.027, 18.091], [-14.45, 1.378, 18.105], [-13.158, 4.005, 18.12], [-19.168, 0.619, 18.145], [-15.665, -1.305, 18.111], [-20.45, -2.0, 18.058], [-10.273, 0.686, 20.076], [-9.018, 3.354, 20.076], [-15.046, 0.018, 20.076], [-13.792, 2.687, 20.076], [-19.82, -0.648, 20.076], [-18.565, 2.02, 20.076], [-23.339, 1.352, 20.076], [-11.405, 3.02, 20.076], [-7.886, 1.019, 20.076], [-16.178, 2.353, 20.076], [-12.66, 0.352, 20.076], [-20.952, 1.686, 20.076], [-17.433, -0.315, 20.076], [-22.207, -0.982, 20.076], [-12.032, 1.686, 22.158], [-10.778, 4.354, 22.158], [-16.806, 1.019, 22.158], [-15.551, 3.687, 22.158], [-21.579, 0.352, 22.158], [-18.061, -1.649, 22.158], [-22.834, -2.316, 22.158], [-9.646, 2.02, 22.159], [-23.966, 0.019, 22.159], [-14.419, 1.353, 22.159], [-13.164, 4.021, 22.159], [-19.193, 0.686, 22.159], [-15.674, -1.315, 22.159], [-20.447, -1.982, 22.159]]}, "structure_relaxed_by_DFT": {"cell_angstrom": [[-2.264, 4.669, 0.0], [-15.575, -4.669, 0.0], [0.0, 0.0, 27.659]], "elements": ["N", "N", "N", "Ta", "Ta", "Ta", "Ta", "Ta", "Ta", "N", "N", "N", "Ta", "Ta", "Ta", "N", "N", "N", "N", "N", "N", "Ta", "Ta", "Ta", "Ta", "Ta", "Ta", "N", "N", "N", "Ta", "Ta", "Ta", "N", "N", "N", "N", "N", "N", "Ta", "Ta", "Ta", "Ta", "Ta", "Ta", "N", "N", "N", "Ta", "Ta", "Ta", "N", "N", "N", "N", "N", "N", "Ta", "Ta", "Ta", "Ta", "Ta", "Ta", "N", "N", "N", "Ta", "Ta", "Ta", "N", "N", "N", "Cr", "Cr", "Cr", "Cr", "Cr", "Cr", "Cr", "Cr", "Cr", "Cr", "Cr", "Cr", "Cr", "Cr", "Cr", "Cr", "Cr", "Cr", "Cr", "Cr", "Cr", "Cr", "Cr", "Cr", "Cr", "Cr", "Cr", "Cr", "Cr", "Cr", "Cr", "Cr", "Cr", "Cr", "Cr", "Cr", "Cr", "Cr", "Cr", "Cr", "Cr", "Cr", "Cr", "Cr", "Cr", "Cr", "Cr", "Cr", "Cr", "Cr", "Cr", "Cr", "Cr", "Cr", "Cr", "Cr"], "positions_angstrom": [[-6.091, 1.719, 5.5], [-12.038, 1.719, 5.5], [-15.72, -2.95, 5.5], [-2.03, 1.857, 6.058], [-7.976, 1.857, 6.058], [-11.659, -2.812, 6.058], [-5.187, 3.248, 6.386], [-8.869, -1.421, 6.386], [-14.816, -1.421, 6.386], [-3.667, 0.445, 6.328], [-9.614, 0.445, 6.328], [-15.56, 0.445, 6.328], [-5.731, 0.069, 6.712], [-11.678, 0.069, 6.712], [-15.36, -4.6, 6.712], [-3.363, 3.021, 7.314], [-7.045, -1.648, 7.314], [-12.992, -1.648, 7.314], [-1.449, 1.048, 7.854], [-7.396, 1.048, 7.854], [-13.342, 1.048, 7.854], [-3.547, 1.164, 8.384], [-9.494, 1.164, 8.384], [-13.176, -3.505, 8.384], [-6.516, 2.621, 8.793], [-10.199, -2.048, 8.793], [-16.145, -2.048, 8.793], [-5.149, -0.227, 8.791], [-11.096, -0.227, 8.791], [-17.042, -0.227, 8.791], [-3.542, 4.046, 9.193], [-7.224, -0.623, 9.193], [-13.171, -0.623, 9.193], [-4.741, 2.336, 9.752], [-8.424, -2.334, 9.752], [-14.37, -2.334, 9.752], [-2.871, 0.367, 10.287], [-8.822, 0.36, 10.278], [-14.768, 0.369, 10.283], [-4.958, 0.476, 10.839], [-10.913, 0.472, 10.832], [-14.596, -4.185, 10.835], [-1.998, 1.928, 11.26], [-7.93, 1.917, 11.218], [-11.618, -2.753, 11.254], [-2.877, 3.762, 11.245], [-6.558, -0.929, 11.222], [-12.515, -0.93, 11.228], [-4.955, 3.379, 11.654], [-8.652, -1.316, 11.628], [-14.604, -1.305, 11.63], [-6.149, 1.645, 12.16], [-12.096, 1.62, 12.174], [-15.791, -3.012, 12.175], [-4.283, -0.3, 12.74], [-10.243, -0.287, 12.727], [-16.174, -0.26, 12.736], [-2.703, 4.485, 13.304], [-6.422, -0.257, 13.277], [-12.377, -0.242, 13.286], [-3.421, 1.285, 13.738], [-9.351, 1.274, 13.735], [-12.986, -3.392, 13.745], [-4.284, 3.106, 13.67], [-8.004, -1.614, 13.616], [-13.936, -1.609, 13.605], [-6.406, 2.634, 14.039], [-10.075, -1.983, 13.994], [-15.982, -1.962, 14.044], [-1.586, 0.985, 14.729], [-7.497, 0.974, 14.403], [-13.405, 0.938, 14.734], [-10.002, 0.318, 16.297], [-8.641, 3.152, 16.3], [-14.8, -0.25, 16.221], [-13.603, 2.328, 16.266], [-19.663, -0.955, 15.588], [-18.31, 1.587, 16.389], [-22.983, 1.127, 16.251], [-11.024, 2.727, 16.356], [-7.604, 0.781, 16.258], [-16.028, 2.073, 16.331], [-12.34, 0.054, 16.252], [-20.645, 1.438, 16.39], [-17.157, -0.643, 16.265], [-21.865, -1.159, 16.461], [-11.735, 1.402, 18.384], [-10.473, 4.074, 18.412], [-16.516, 0.726, 18.404], [-15.271, 3.414, 18.378], [-21.272, 0.094, 18.433], [-17.761, -1.936, 18.418], [-22.52, -2.59, 18.414], [-9.326, 1.731, 18.41], [-23.675, -0.223, 18.416], [-14.128, 1.068, 18.389], [-12.877, 3.724, 18.388], [-18.899, 0.37, 18.409], [-15.391, -1.588, 18.409], [-20.128, -2.232, 18.392], [-9.973, 0.407, 20.51], [-8.718, 3.075, 20.51], [-14.746, -0.26, 20.51], [-13.492, 2.408, 20.51], [-19.52, -0.927, 20.51], [-18.265, 1.741, 20.51], [-23.039, 1.074, 20.51], [-11.105, 2.742, 20.51], [-7.586, 0.741, 20.51], [-15.878, 2.075, 20.51], [-12.36, 0.074, 20.51], [-20.652, 1.408, 20.51], [-17.133, -0.593, 20.51], [-21.907, -1.26, 20.51], [-11.732, 1.408, 22.593], [-10.477, 4.076, 22.593], [-16.506, 0.741, 22.593], [-15.251, 3.409, 22.593], [-21.279, 0.074, 22.593], [-17.76, -1.927, 22.593], [-22.534, -2.594, 22.593], [-9.345, 1.741, 22.593], [-23.666, -0.26, 22.593], [-14.119, 1.074, 22.593], [-12.864, 3.742, 22.593], [-18.892, 0.407, 22.593], [-15.374, -1.594, 22.593], [-20.147, -2.261, 22.593]]}, "notes_on_the_results": {"warnings": ["The ceramic's highest atom, from which the height is taken, is one N that stands 0.20 Å higher than the top of the bare face. It needn't have risen alone."]}, "run_times": ["search of a film's placings with PET-MAD (128 atoms): 105 s on 16 vCPUs (AMD EPYC).", "r²SCAN+rVV10 relaxation of a slab in our DFT code (128 atoms): 2,635 s on 60 vCPUs (AMD EPYC).", "r²SCAN+rVV10 relaxation of a slab in our DFT code, 5 runs (56 to 72 atoms): 42 to 512 s each on 16 vCPUs (AMD EPYC, Intel Xeon)."]}